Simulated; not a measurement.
{"formula": "CuMgNiF6", "space_group": "P4_2nm", "property": "effective masses", "method": {"name": "r²SCAN+U without spin–orbit coupling or phonons, as the bare bands' conductivity masses, averaged over each edge's carriers at 300 K", "program": "The DFT code and BoltzTraP2 26.3.1"}, "notes": ["A carrier's mass is the harmonic mean over directions.", "The distance to the next band is the least at one k-point, among the states within 0.1 eV of the edge.", "The moments are held in their order, which a real crystal may have lost at 300 K. Another order, even of nearly the same energy, can halve or double a heavy mass.", "Values are capped at 50 mₑ. A heavier mass is only rough, and the interpolation's noise can make it far too light.", "These masses can depend strongly on the U, and with the same U two codes differed by a quarter in one of our tests. Real carriers in such a crystal may hop as small polarons, which are left out.", "The remaining notes are on the crystal's structure and ground state.", "r²SCAN+U can choose the wrong magnetic order, or give one to a crystal that really has none."], "caution": "Some of these results are doubtful; see the notes after them.", "values": {"electron_mass_mₑ": 4.8, "electron_masses_by_direction_mₑ": {"in the ab plane": 3.2, "along c": "over 50"}, "electron_density_of_states_mass_mₑ": 7.7, "effective_density_of_conduction_states_at_300_K_per_cm3": 5.3e+20, "conduction_bottom_at": "M", "distance_to_the_next_conduction_band_of_its_spin_eV": 2.81, "hole_mass_mₑ": "over 50", "hole_masses_by_direction_mₑ": {"in the ab plane": "over 50", "along c": "over 50"}, "hole_density_of_states_mass_mₑ": 44, "effective_density_of_valence_states_at_300_K_per_cm3": 7.4e+21, "valence_top_at": "M", "distance_to_the_next_valence_band_of_its_spin_eV": 0.64}, "structure": {"cell": {"a": 4.591, "c": 9.425}, "sites": [["Cu", "2a", 0, 0, 0], ["Mg", "2a", 0, 0, 0.3321], ["Ni", "2a", 0, 0, 0.6677], ["F", "4c", 0.2028, 0.2028, 0.4978], ["F", "4c", 0.198, 0.198, 0.1717], ["F", "4c", 0.2005, 0.2005, 0.8294]], "relaxed_in": "r²SCAN+U (U = 2.4 eV on Ni)", "starting_structure": "a calculated one from the Alexandria database"}, "ground_state": {"method": "r²SCAN+U", "program": "dft", "energy_above_hull_meV_per_atom": 24, "magnetic_order": "antiferromagnetic", "kind_of_order_is_decided_in_this_method": false}, "notes_on_the_results": {"notes": ["Electrons, whose edge lies at M: 3.22 mₑ in the ab plane and 1200 along c, with a harmonic mean of 4.83. Their density-of-states mass, with all bands and valleys, is 7.66 mₑ. At the edge's own wavevector, the next band of its spin lies 2.95 eV higher. Among the states within 0.1 eV of the edge, that vertical distance falls to about 2.81 eV.", "Holes, whose edge lies at M: 820 mₑ in the ab plane and 750 along c, with a harmonic mean of 800. Their density-of-states mass, with all bands and valleys, is 44.5 mₑ. At the edge's own wavevector, the next band of its spin lies 0.65 eV lower. Among the states within 0.1 eV of the edge, that vertical distance falls to about 0.64 eV.", "HSE06 puts the valence top at X, so the holes' masses may differ from these.", "The gap of these bands, 0.96 eV, is well under HSE06's, 4.19, but HSE06 can overstate the gaps of such compounds, so either may be the nearer.", "The remaining notes are on the crystal's structure and ground state.", "The magnetic order is undecided, since the lowest states are too close to rank with confidence.", "The crystal has moments on Cu, which has no U, and in our tests on such compounds the gap in r²SCAN+U was typically a third of HSE06's."], "on_the_method": {"known_error": "We have no test on magnets or on bands as narrow as its electrons' and holes', whose masses depend strongly on the functional and the U, and whose real carriers often hop as small polarons."}}, "run_times": {"this_property": ["r²SCAN+U single point with band energies, 4 runs (18 atoms, 192 k-points, spin-polarised): from 41 s (bands at 64 k-points) to 75 s (bands at 320 k-points) on 16 vCPUs (AMD EPYC), summing to 3.9 min.", "BoltzTraP2, band interpolation and Boltzmann transport (18 atoms, 4 bands, 266 irreducible k-points): 3 s on 4 vCPUs (Intel Xeon).", "Together these used 62 vCPU-minutes."]}}